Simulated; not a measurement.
{"material": "amorphous InGaZnO₄", "defect": "interstitial K", "method": "These results are calculated by density functional theory, in the hybrid HSE06 unless a key names another functional. The film is modelled by 6 periodic cells, with no surface, which were chosen from 8 for a low energy and a wide gap. First the learned potential PET-MAD-S 1.6 quenched them from the melt at about 60 K/ps, with springs to keep hot anions from pairing. r²SCAN then aged each by keeping whichever of over 100 local disturbances lowered it, and r²SCAN+rVV10 relaxed it to zero stress. Plain r²SCAN then relaxed its atoms once more. Each site is a random hollow of a cell. The film only relaxes about the defect, and isn't melted or annealed with it, so an impurity that was there during growth may be bonded otherwise. The search can move the defect by a bond or more, and to another place at each charge. Our plane-wave PAW DFT code relaxed each charge at fixed volume and spin, first in r²SCAN (500 eV) from distorted starts and from the neighbouring charges' structures, and then in HSE06 (450 eV) from the best of those, at the k-point (¼, ¼, ¼), with Γ too for the band edges. Spin–orbit coupling and zero-point motion are left out. Charged cells have Kumagai and Oba's correction, and vertical levels that of Gake et al., both in our own code, with the film's dielectric constants from perturbation theory in r²SCAN, at Γ in one to three of its cells.", "known_error": "In our tests, mostly on vacancies, H and main-group guests in oxides and nitrides, a site's thermodynamic level in HSE06 moved by 0.05 eV in VASP at the same structures (root mean square), by 0.2 in a cell four times as large, and by 0.2 with 60% more starts, which moved a mean of six sites by 0.1. Most hardly moved, and a few by 1 eV or more. Those starts moved HSE06's vertical levels by 0.4 eV, and formation energies in both HSE06 and r²SCAN by 0.2, apart from two sites in Si₃N₄. Where we compared them, HSE06's gaps of such cells lay from about 1.5 eV under measured ones (SiO₂ and AlN) to about 1 over (Nb₂O₅), so whether a level near an edge is in a real film's gap isn't settled.", "check_against_measurements": "In HSE06, eleven vertical levels in amorphous oxides were 0.9 eV from measured absorption, photoemission and detrapping energies (root mean square), which misses our bar of 0.6, though an absorption also has the attraction that these leave out. The error in a change was 1.2 eV, against 2.1 for predicting none. HSE06's thermodynamic levels in two silicate glasses failed against redox potentials in melts: under 80% of pairs were in order, and changes were worse than predicting none. A melt compensates each charge and these cells don't, and the errors follow the defect's charge, by about 1 eV for each unit.", "definitions": "A level is the Fermi level at which two relaxed charges are equal in energy, whatever barrier lies between them. A vertical level keeps the atoms of its first charge, and has no attraction between electron and hole. Each method's edges are its own highest filled and lowest empty levels of the same cell with nothing added. They can be tail states, and they and the film's own traps can lie on the miscoordinated atoms that a fast quench leaves. U is the level at which a charge gains an electron less that at which it loses one. It is given only at sites where every carrier is on or beside the defect, and the spin on the K changes in both steps with no bond between anions made or broken, so its mean needn't be the difference of the mean levels. A carrier counts as spread if under about half of it lies in a sphere of 15 atoms' volume. So small a cell can't hold a shallow, hydrogen-like state. A state with no unpaired electron is spin-restricted. Each method has its own state of each charge, which is the lowest that it found, except that one with a spread carrier has to be 0.7 eV lower to count, and one with a carrier trapped elsewhere 0.5 eV. Charges that weren't tried can be lower, as the film itself can trap further carriers. A bond is any contact within 0.45 Å of the covalent radii's sum that no third atom bridges at over 80°. Formation energies have the Fermi level at the method's own valence edge, and exchange atoms with bcc K. They leave out what the glass itself gained, where undoing the defect shows a gain. If the K held all the change, its formal valence would be the charge. An atom's spin or share is that in its Voronoi cell.", "charges_tried": ["+1", "0"], "site": "2 of 6", "place_angstrom": [4.95, 0.73, 9.95], "the_host_cells_atoms_by_number_of_bonds_in_r2scan": {"Ga": {"4": 6, "5": 8, "6": 1}, "In": {"5": 10, "6": 5}, "O": {"3": 24, "4": 36}, "Zn": {"4": 9, "5": 6}}, "structure_before_relaxing_made_from_the_r2scan_host": {"lattice_angstrom": [[10.762, 0.066, 0.097], [0.063, 10.805, 0.177], [0.095, 0.18, 10.939]], "positions_angstrom": {"Ga1": [2.59, 1.94, 9.95], "Ga2": [9.46, 5.18, 1.3], "Ga3": [8.39, 5.13, 3.94], "Ga4": [1.26, 4.55, 8.1], "Ga5": [6.29, 9.72, 11.12], "Ga6": [4.01, 0.73, 1.12], "Ga7": [6.74, 2.55, 2.58], "Ga8": [10.68, 6.8, 5.81], "Ga9": [8.2, 8.57, 4.91], "Ga10": [0.87, 7.82, 10.65], "Ga11": [3.27, 10.95, 4.59], "Ga12": [10.82, 9.31, 8.26], "Ga13": [5.03, 8.96, 6.16], "Ga14": [10.84, 10.17, 5.41], "Ga15": [7.65, 3.0, 7.92], "In16": [9.28, 6.02, 9.02], "In17": [0.11, 2.49, 3.29], "In18": [4.53, 4.32, 8.61], "In19": [1.58, 4.73, 0.12], "In20": [3.79, 6.86, 1.08], "In21": [5.02, 1.25, 7.4], "In22": [2.47, 7.81, 7.76], "In23": [6.45, 4.66, 0.59], "In24": [7.12, 6.26, 6.6], "In25": [5.58, 7.35, 9.18], "In26": [9.94, 1.98, 0.24], "In27": [10.5, 1.49, 8.12], "In28": [7.66, 9.73, 8.04], "In29": [9.11, 10.71, 2.88], "In30": [1.54, -0.77, 1.87], "O31": [0.79, 1.58, 9.8], "O32": [6.65, 2.2, 6.33], "O33": [8.01, 4.81, 7.81], "O34": [10.56, 5.55, 7.14], "O35": [3.7, 5.92, 4.23], "O36": [1.93, 3.27, 3.97], "O37": [2.5, 5.78, 7.56], "O38": [8.74, 2.41, 9.47], "O39": [5.19, 3.3, 3.35], "O40": [0.21, 6.23, 1.0], "O41": [3.24, 0.99, 2.78], "O42": [0.17, 4.73, 9.59], "O43": [0.91, 6.65, 4.17], "O44": [9.47, 10.35, 9.03], "O45": [1.7, 10.01, 4.28], "O46": [2.45, 6.85, 10.43], "O47": [6.78, 5.02, 4.88], "O48": [5.78, 6.3, 1.88], "O49": [5.98, 2.78, 8.81], "O50": [10.55, 3.63, 1.44], "O51": [3.52, 1.16, 5.84], "O52": [9.92, 0.97, 4.46], "O53": [4.34, 8.73, 8.19], "O54": [4.11, 3.74, 6.53], "O55": [4.89, 8.53, 10.82], "O56": [5.25, 6.01, 7.52], "O57": [10.02, 9.07, 4.0], "O58": [6.51, 7.97, 5.59], "O59": [0.98, 3.03, 7.03], "O60": [4.65, 9.75, 4.46], "O61": [8.87, 6.41, 2.65], "O62": [7.66, 8.47, 0.38], "O63": [3.41, 2.37, 0.53], "O64": [7.3, 1.08, 3.52], "O65": [8.87, 6.82, 5.34], "O66": [8.54, 0.46, 0.73], "O67": [9.07, 2.29, 6.86], "O68": [7.85, 4.05, 2.41], "O69": [2.81, 10.54, 0.41], "O70": [7.53, 7.61, 8.38], "O71": [5.66, 10.69, 1.51], "O72": [9.84, 4.11, 4.41], "O73": [6.04, 10.35, 6.89], "O74": [6.3, 2.59, 0.79], "O75": [10.92, 0.94, 1.97], "O76": [0.5, 8.24, 6.59], "O77": [1.64, 9.1, 9.21], "O78": [10.29, 7.79, 9.43], "O79": [2.63, 3.78, 9.35], "O80": [3.59, 0.92, 8.82], "O81": [8.37, 5.52, 10.86], "O82": [0.57, 10.71, 7.01], "O83": [2.87, 4.91, 1.76], "O84": [3.44, 7.96, 5.93], "O85": [5.09, 5.59, 10.27], "O86": [6.61, 10.75, 9.64], "O87": [8.71, 9.92, 6.14], "O88": [10.83, 8.96, 1.07], "O89": [7.55, 9.1, 3.23], "O90": [2.63, 8.15, 2.28], "Zn91": [9.31, 9.74, 10.92], "Zn92": [3.38, 3.04, 2.48], "Zn93": [2.5, 2.79, 5.85], "Zn94": [7.36, 7.53, 2.01], "Zn95": [2.01, 5.19, 3.55], "Zn96": [7.1, 1.61, 10.35], "Zn97": [2.75, 7.88, 4.16], "Zn98": [6.07, 10.35, 3.41], "Zn99": [5.56, 3.35, 5.28], "Zn100": [5.35, 5.39, 3.52], "Zn101": [10.04, 3.86, 6.28], "Zn102": [10.63, 7.55, 2.73], "Zn103": [8.13, 1.13, 5.47], "Zn104": [3.49, 9.87, 9.66], "Zn105": [3.84, 5.79, 6.11], "K106": [4.95, 0.73, 9.95]}}, "gap_in_hse06_ev": 2.61, "gap_in_r2scan_ev": 1.39, "levels": [{"charges": "+1/0", "above_valence_edge_in_hse06_ev": null, "below_conduction_edge_in_hse06_ev": null, "notes_on_hse06": ["Here there is no value, as a carrier is spread over the cell at charge 0."]}], "states_in_hse06": [{"charge": "+1", "unpaired_electrons": 0, "lowest_of_the_charges_tried_at_fermi_levels": "throughout the gap", "formation_energy_in_r2scan_ev": -1.54, "correction_included_in_hse06_ev": 0.34, "bonds_of_the_added_K": "O at 2.39, O at 2.56, O at 2.58, O at 2.62, O at 2.68, O at 2.76, O at 2.93, O at 2.95 Å", "unpaired_electrons_tried_in_either_method": [0], "starts": {"HSE06": 1, "r²SCAN": 8}, "largest_force_ev_per_angstrom": 0.012, "relaxed_positions_of_atoms_that_moved_over_0.15_angstrom": {"Ga1": [2.33, 2.08, 9.8], "Ga2": [9.56, 5.3, 1.31], "Ga5": [6.53, 9.57, 11.13], "Ga6": [3.99, -1.01, 1.61], "In17": [-0.01, 2.58, 3.33], "In19": [1.68, 4.61, 0.19], "In20": [3.92, 6.69, 1.01], "In21": [4.9, 1.33, 7.31], "In23": [6.6, 4.68, 0.59], "In30": [1.4, -0.44, 1.76], "O31": [0.66, 1.41, 9.74], "O37": [2.41, 5.82, 7.41], "O39": [5.1, 3.19, 3.26], "O40": [0.35, 6.24, 1.05], "O41": [3.29, 0.63, 2.55], "O50": [10.42, 3.67, 1.52], "O55": [5.1, 8.42, 10.93], "O62": [7.89, 8.38, 0.46], "O63": [2.34, 2.57, 0.6], "O69": [2.9, 10.27, 0.43], "O71": [5.75, 10.36, 1.61], "O73": [5.91, 10.37, 7.0], "O74": [6.62, 2.6, 0.74], "O75": [10.77, 1.08, 1.99], "O79": [2.71, 3.81, 9.18], "O80": [3.48, 1.04, 8.82], "O88": [10.99, 8.95, 1.13], "O90": [3.23, 8.25, 2.33], "Zn91": [9.48, 9.67, 10.89], "Zn92": [3.23, 2.76, 2.39], "Zn96": [7.43, 1.46, 10.36], "Zn98": [6.2, 10.42, 3.54], "Zn104": [3.36, 9.96, 9.52], "K106": [4.73, 1.63, 11.0]}}, {"charge": "0", "unpaired_electrons": 1, "carriers": "some spread over the cell", "bonds_of_the_added_K": "O at 2.39, O at 2.57, O at 2.58, O at 2.61, O at 2.68, O at 2.75, O at 2.92, O at 2.97 Å", "atoms_with_most_spin": [{"atom": "In17", "spin": 0.02, "from_the_added_atom_angstrom": 5.8, "bonds": "O at 2.09, O at 2.09, O at 2.12, O at 2.13, O at 2.20 Å"}], "unpaired_electrons_tried_in_either_method": [1], "starts": {"HSE06": 2, "r²SCAN": 18}, "largest_force_ev_per_angstrom": 0.021, "relaxed_positions_of_atoms_that_moved_over_0.15_angstrom": {"Ga1": [2.33, 2.05, 9.82], "Ga2": [9.56, 5.31, 1.3], "Ga5": [6.52, 9.57, 11.13], "Ga6": [3.97, -1.0, 1.61], "In17": [-0.02, 2.59, 3.34], "In19": [1.67, 4.6, 0.2], "In20": [3.92, 6.69, 1.01], "In21": [4.9, 1.33, 7.31], "In30": [1.39, -0.43, 1.76], "O31": [0.65, 1.41, 9.75], "O39": [5.1, 3.19, 3.26], "O40": [0.35, 6.25, 1.05], "O41": [3.29, 0.63, 2.57], "O50": [10.44, 3.69, 1.52], "O55": [5.07, 8.44, 10.91], "O62": [7.88, 8.38, 0.45], "O63": [2.34, 2.56, 0.62], "O69": [2.9, 10.29, 0.43], "O71": [5.74, 10.36, 1.62], "O73": [5.92, 10.38, 7.0], "O74": [6.63, 2.6, 0.74], "O75": [10.77, 1.1, 2.0], "O79": [2.69, 3.79, 9.2], "O80": [3.48, 1.03, 8.83], "O88": [10.98, 8.95, 1.13], "O90": [3.22, 8.26, 2.33], "Zn91": [9.47, 9.67, 10.89], "Zn92": [3.23, 2.76, 2.4], "Zn96": [7.44, 1.45, 10.36], "Zn98": [6.19, 10.41, 3.55], "Zn104": [3.39, 9.95, 9.53], "K106": [4.74, 1.64, 11.0]}}]}